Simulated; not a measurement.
{"formula": "LaTeO4F", "space_group": "C2/m", "property": "lattice thermal conductivity", "of": {"temperature_K": 600}, "method": {"name": "the phonons' Boltzmann equation with three-phonon, four-phonon and isotope scattering, and wave-like tunnelling between branches, on forces from r²SCAN", "program": "The DFT code, phono3py 4.13 and FourPhonon 1.3, with our own scripts for the force constants", "known_error": "In our tests near 300 K, some in PBEsol, crystals that were too anharmonic for this method or had imaginary modes came out at 0.3 to 4 times the measured value."}, "notes": ["The crystal is taken as perfectly ordered, and any mixing of its elements on one kind of site, as in a solid solution, would usually lower the conductivity, and greatly if their masses differ widely.", "An element's sites are numbered in the order in which the structure lists them.", "Wavevectors q are in the reciprocal axes of the conventional cell.", "The values leave out spin–orbit coupling.", "The remaining notes are on the crystal's structure and ground state.", "The gap in r²SCAN is typically 20 to 30% too narrow, by our tests."], "caution": "Some of these results are doubtful; see the notes after them.", "values": {"conductivity_W_per_m_K": null}, "structure": {"cell": {"a": 9.776, "b": 7.667, "c": 7.226, "beta": 105.98}, "sites": [["La", "4i", 0.2051, 0, 0.1199], ["Te", "4i", 0.3488, 0, 0.7151], ["O", "4i", 0.2364, 0, 0.4717], ["O", "4i", 0.4635, 0, 0.2659], ["O", "8j", 0.1945, 0.3205, 0.1439], ["F", "4i", 0.0234, 0, 0.8318]], "relaxed_in": "r²SCAN", "starting_structure": "a calculated one from the Alexandria database"}, "ground_state": {"method": "r²SCAN", "program": "dft", "energy_above_hull_meV_per_atom": 114, "magnetic_order": "none"}, "notes_on_the_results": {"notes": ["The conductivity isn't settled, since at 600 K the calculated widths of its phonons are on average 28.0% of their frequencies, counting none as over 100%, and we trust this perturbation theory only up to 8%. Without four-phonon scattering, whose calculated rates are unsure once they are so high, the mean width would be 7.8%. The fitted force constants give no imaginary phonon.", "The solution itself came to 0.70 W/(m K), as a mean over directions. That and the figures below may be far off, and count as no values. In our tests, crystals that were too anharmonic mostly came out at 0.4 to 0.9 times their measured conductivities, but CuI at 4 times. The force constants were fitted to the forces in 100 randomly displaced supercells, with Born charges found by perturbation theory with r²SCAN.", "By direction, the solution came to 0.78 W/(m K) along a, 0.56 along b and 0.73 along c, and its principal values are 0.56, 0.72 and 0.82. The lowest lies along b.", "The heat capacity is 2.07 MJ/(m³ K). In displacements as large as classical thermal motion's, the cubic forces are 24% of the harmonic ones. The strongest bonds set that figure, which says little of a loosely held atom. Over all the modes, most of which carry little heat, the phonons' widths are on average 28.0% of their frequencies, and would be 7.8% without four-phonon scattering. Four-phonon collisions make 56% of the scattering of those that carry the heat.", "Half of the heat is carried by phonons below 49 cm⁻¹, and nine tenths below 376, in a spectrum that reaches 900 and whose widest gap runs from 440 to 753. Half is carried by free paths of over 0.90 nm, in modes that hold 1.5% of the heat capacity. Half is carried by phonons that are faster than 2.1 km/s, and half by those that live longer than 0.39 ps. These medians follow whichever modes still carry the heat, so more scattering can raise them.", "By frequency, in steps of 100 cm⁻¹ from zero, the shares of the heat are 68, 11, 7, 5, 3, 0, 0 and 3%, with 3% above 800. By branch, counted from the lowest at each wavevector, the first 6 carry 13, 33, 6, 5, 4 and 1%, and the other 36 together 37%.", "These are the 8 modes with the largest shares of the heat on this mesh of 630 wavevectors, each with its number of equivalent wavevectors, its frequency, speed and lifetime, and their joint share: branch 2 at q = (0, 1/7, 1/9), ×4, 25 cm⁻¹, 4.1 km/s, 4.0 ps, 5.4%; branch 2 at q = (0, 0, 1/9), ×2, 12 cm⁻¹, 2.3 km/s, 16 ps, 3.2%; branch 2 at q = (1/5, 0, −1/9), ×2, 19 cm⁻¹, 2.5 km/s, 8.6 ps, 2.7%; branch 2 at q = (1/5, 0, 0), ×2, 14 cm⁻¹, 2.0 km/s, 10 ps, 2.2%; branch 2 at q = (1/5, 1/7, 0), ×4, 29 cm⁻¹, 3.0 km/s, 2.8 ps, 2.2%; branch 2 at q = (1/5, 1/7, −1/9), ×4, 26 cm⁻¹, 2.8 km/s, 2.3 ps, 1.6%; branch 2 at q = (0, 1/7, 0), ×2, 7 cm⁻¹, 1.1 km/s, 23 ps, 1.5%; branch 2 at q = (0, 1/7, 2/9), ×4, 32 cm⁻¹, 4.3 km/s, 1.2 ps, 1.5%. The modes nearest Γ also stand for the longer waves that the mesh misses, so their shares, and those of the lowest frequencies, depend on the mesh. The four-phonon rates are sampled at random, so the lifetime and share of a mode that is scattered mostly that way can be far off.", "It would be 88% higher without four-phonon scattering, the same with one isotope of each element, and the same by relaxation times, which treat every collision as resisting the flow. Tunnelling between modes gives 73% of it, or 0.51 W/(m K), which is left out of the shares of the heat above. Our own correction for the longest sound waves, which phono3py's mesh samples poorly, gives 3% of the conductivity. In grains of 100 nm, whose walls scatter every phonon, it is 0.69 W/(m K), or 99% as much. That includes 0.51 W/(m K) of tunnelling, which was calculated again with the walls' scattering added to the modes' widths. Of the heat in those grains, tunnelling aside, half is carried below 55 cm⁻¹ and nine tenths below 390, and the lowest three branches carry 50%. With tunnelling, the conductivity within such a grain is 0.77 W/(m K) along a, 0.56 along b and 0.72 along c. Tunnelling isn't calculated again for the mean values without four-phonon scattering and with one isotope of each element, but is held at 0.51 W/(m K).", "By the fitted force constants, the lowest optical mode at Γ is 46 cm⁻¹, moving the atoms mostly along b, with 83% of its kinetic energy on F and 16% on O (12% on O3); and the lowest mode of the waves that double the cell, at q = (0, 0, 1/2), is 14 cm⁻¹, moving the atoms mostly along b, with 43% of its kinetic energy on Te, 31% on La and 21% on O. Under 40 cm⁻¹ the fit can be off by tens of cm⁻¹, and can hide a weak instability. A mode can be low because its atoms are heavy, so these shares needn't show which atom is held most loosely.", "At 600 K its phonons are strongly damped. Heat then also shifts their frequencies, which is left out, and can change the value by a third or more.", "In its harmonic spectrum, by frozen waves, a mode at Γ or on the zone's boundary is too soft, beside the calculation's noise, to be sure of its frequency or that it's real."]}, "run_times": {"this_property": ["Drawing of randomly displaced supercells: 2 s on 4 vCPUs (AMD EPYC).", "r²SCAN single point, 54 runs: from 5 s (70 atoms, 4 k-points) to 20 s (70 atoms, 2×2×2 k-mesh) on 16 vCPUs, summing to 9.1 min.", "r²SCAN single point, 50 runs: from 16 s (42 atoms, 4 k-points) to 41 s (42 atoms, 2×2×2 k-mesh) on 4 vCPUs (Intel Xeon), summing to 25 min.", "r²SCAN DFPT permittivity and Born charges with their ground state (14 atoms, 45 k-points, further k-points of its own for the field's response): 14 s on 16 vCPUs (Intel Xeon).", "phono3py and FourPhonon, phonon Boltzmann transport with three-phonon scattering and randomly sampled four-phonon processes, after a fit of force constants to given forces (14 atoms, 630 three-phonon q-points): 5.2 min on 16 vCPUs (AMD EPYC).", "Together these used 5.5 vCPU-hours."]}}